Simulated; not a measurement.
{"material": "amorphous Hf₀.₉Mg₀.₁O₁.₉ on InSb", "family": "amorphous insulators on silicon, germanium and other cubic channels", "design": {"channel": "InSb", "host": "Hf", "guest": "Mg", "share": 0.1, "nitrogen": 0}, "what": "one cell of amorphous Hf₀.₉Mg₀.₁O₁.₉", "formula": "Hf32Mg4O68", "method": "Quenched from the melt with the learned potential PET-MAD, which also gave the vibrations, and relaxed with its cell in r²SCAN (our DFT code). The gap with vibrations is from one snapshot, so its difference from the gap at rest is noisy. A gap is at Γ. It passes over one filled level for every 20 anions, and up to as many empty ones that are spread over fewer than ten atoms. The optical permittivity is from r²SCAN in VASP.", "check_against_measurements": {"summary": "This method failed its check, against internal photoemission from one group on 12 channels and photoemission from seven groups on silicon. Between channels, a change in the insulator's conduction edge over the channel's valence edge was 0.68 eV off (root mean square), where 0.5 was allowed and predicting no change gives 0.70. A change of insulator was 0.69 eV off for electrons, against 0.64, and 0.87 for holes, against 0.92. Without silica, both were about twice as far off as predicting no change. Against internal photoemission, the conduction edges of insulators other than silica lay 0.5 eV too low on silicon, on average, and 0.5 eV too high on germanium. Barriers for holes were 0.7 eV too high on average, and Al₂O₃'s and HfO₂'s on silicon 0.9 to 2.3 eV too high. Nine of the alloy channels weren't compared, SiGe among them. The channel's gap, which the barrier for electrons subtracts, is unchecked, as are the density, the permittivity and the bonds.", "properties": {}}, "caveats": ["By our own rule, a cell is partly crystallised if its cations' strongest Bragg peak is over half a perfect crystal's. Glassy ones have 0.15 to 0.4 of it, and some lie between.", "The hybrid's gaps of these glasses can miss those of real films by about 2 eV either way. Silica's is 9.9 eV against a measured 8.9 (Afanas'ev and Stesmans, 2000)."], "quench_ps": 13.8, "partly_crystallised": false, "density_g_cm3": 8.368, "optical_permittivity_zz": 3.927, "gap_ev": {"r2scan": 4.786, "hse06": 5.862, "dielectric_dependent_pbe0": 6.663, "dielectric_dependent_pbe0_with_vibrations": 6.175}, "cations": {"Hf": {"anions_around": 6.469, "median_bond_angstrom": 2.105}, "Mg": {"anions_around": 4.75, "median_bond_angstrom": 2.038}}, "largest_force_left_ev_angstrom": 0.122, "structure_from_learned_potential": {"lattice_angstrom": [[10.969, 0.0, 0.0], [0.0, 10.969, 0.0], [0.0, 0.0, 10.969]], "sites_fractional": [["Hf", 0.716, 0.8224, 0.0424], ["Hf", 0.14, 0.0584, 0.4662], ["O", 0.2904, 0.0034, 0.7201], ["O", 0.1634, 0.8431, 0.0588], ["O", 0.2472, 0.0548, 0.9518], ["O", 0.049, 0.6162, 0.051], ["O", 0.8462, 0.1637, 0.1474], ["Hf", 0.7263, 0.6273, 0.2713], ["O", 0.8118, 0.2509, 0.3563], ["Mg", 0.3392, 0.4052, 0.9846], ["Hf", 0.4977, 0.8605, 0.2518], ["O", 0.2079, 0.5454, 0.3429], ["Mg", 0.8677, 0.4215, 0.7086], ["Hf", 0.3964, 0.9337, 0.5439], ["Hf", 0.2643, 0.6859, 0.456], ["Hf", 0.6373, 0.9764, 0.8032], ["O", 0.2241, 0.4608, 0.853], ["O", 0.5387, 0.4314, 0.2351], ["O", 0.5795, 0.6892, 0.1868], ["O", 0.7589, 0.4874, 0.8585], ["O", 0.7475, 0.0902, 0.735], ["Hf", 0.383, 0.15, 0.7993], ["Hf", 0.9396, 0.5931, 0.491], ["O", 0.7432, 0.844, 0.853], ["Hf", 0.431, 0.1733, 0.3586], ["O", 0.8535, 0.7121, 0.3765], ["O", 0.6373, 0.6737, 0.9445], ["Hf", 0.7329, 0.6694, 0.7753], ["O", 0.5254, 0.027, 0.6544], ["O", 0.7072, 0.0315, 0.9851], ["O", 0.6873, 0.9211, 0.2183], ["O", 0.2086, 0.8726, 0.5309], ["O", 0.36, 0.2563, 0.2119], ["O", 0.7824, 0.4548, 0.2044], ["Hf", 0.2276, 0.1453, 0.1287], ["O", 0.6269, 0.7663, 0.3964], ["Hf", 0.0515, 0.9093, 0.2155], ["Hf", 0.5587, 0.6493, 0.5281], ["O", 0.0257, 0.9194, 0.8331], ["O", 0.4192, 0.2428, 0.9589], ["O", 0.7239, 0.3296, 0.6702], ["O", 0.4985, 0.0025, 0.389], ["Hf", 0.1265, 0.068, 0.7917], ["Hf", 0.9287, 0.3263, 0.224], ["O", 0.3939, 0.025, 0.1485], ["O", 0.6775, 0.7852, 0.6255], ["O", 0.1277, 0.7714, 0.3003], ["Hf", 0.0913, 0.3321, 0.9063], ["O", 0.3603, 0.7694, 0.1478], ["O", 0.9918, 0.4632, 0.8277], ["O", 0.3359, 0.5337, 0.1165], ["O", 0.9887, 0.174, 0.8722], ["O", 0.9099, 0.889, 0.0565], ["Hf", 0.0704, 0.8348, 0.6539], ["O", 0.3764, 0.8173, 0.3867], ["Hf", 0.0358, 0.7707, 0.9466], ["Hf", 0.5591, 0.1551, 0.0448], ["O", 0.8361, 0.5818, 0.6362], ["O", 0.8125, 0.6745, 0.1154], ["O", 0.379, 0.7447, 0.9002], ["Hf", 0.6648, 0.3627, 0.3374], ["O", 0.0988, 0.2839, 0.2642], ["O", 0.4284, 0.5811, 0.4158], ["Hf", 0.8991, 0.072, 0.0004], ["O", 0.3137, 0.0995, 0.4882], ["O", 0.5338, 0.8594, 0.0475], ["O", 0.957, 0.3705, 0.0456], ["O", 0.0797, 0.2174, 0.5002], ["O", 0.0429, 0.4464, 0.5877], ["Hf", 0.4727, 0.6511, 0.0316], ["Hf", 0.7736, 0.8579, 0.4803], ["Hf", 0.3484, 0.8995, 0.0056], ["O", 0.1236, 0.7131, 0.7893], ["O", 0.9661, 0.4593, 0.3642], ["O", 0.6026, 0.1773, 0.2299], ["O", 0.653, 0.2791, 0.9586], ["O", 0.7295, 0.0401, 0.4779], ["O", 0.5624, 0.2591, 0.4558], ["O", 0.6835, 0.5221, 0.428], ["O", 0.2912, 0.5773, 0.6248], ["O", 0.5789, 0.5706, 0.698], ["O", 0.3128, 0.3341, 0.4186], ["Hf", 0.65, 0.178, 0.6077], ["Hf", 0.1291, 0.3709, 0.4275], ["Hf", 0.1401, 0.5432, 0.7167], ["Mg", 0.4086, 0.633, 0.7573], ["O", 0.211, 0.2322, 0.7856], ["O", 0.4863, 0.0306, 0.9016], ["O", 0.8903, 0.6782, 0.8799], ["O", 0.9097, 0.8167, 0.588], ["O", 0.0554, 0.0202, 0.6279], ["O", 0.4306, 0.7614, 0.609], ["Hf", 0.3676, 0.4536, 0.2854], ["Hf", 0.8841, 0.5362, 0.0016], ["O", 0.0557, 0.0706, 0.0954], ["O", 0.1986, 0.3029, 0.0438], ["Hf", 0.7615, 0.0757, 0.2941], ["O", 0.5104, 0.2565, 0.7205], ["Hf", 0.6043, 0.391, 0.8239], ["Mg", 0.1966, 0.6642, 0.1664], ["O", 0.0922, 0.672, 0.5503], ["O", 0.9162, 0.9675, 0.3332], ["O", 0.4739, 0.4997, 0.906], ["O", 0.173, 0.0322, 0.2858]]}, "structure_after_r2scan": {"lattice_angstrom": [[11.662, -0.078, 0.36], [-0.078, 10.768, -0.185], [0.36, -0.185, 10.914]], "sites_fractional": [["Hf", 0.7285, 0.8087, 0.0321], ["Hf", 0.1838, 0.0538, 0.4541], ["O", 0.3234, 0.0037, 0.7397], ["O", 0.1121, 0.7934, 0.0885], ["O", 0.2557, 0.0405, 0.9819], ["O", 0.006, 0.5636, 0.9945], ["O", 0.8397, 0.1448, 0.1532], ["Hf", 0.7069, 0.6374, 0.2871], ["O", 0.7791, 0.2575, 0.357], ["Mg", 0.3405, 0.3969, 0.9739], ["Hf", 0.5078, 0.8593, 0.2522], ["O", 0.2517, 0.6352, 0.3384], ["Mg", 0.8834, 0.4185, 0.6766], ["Hf", 0.4079, 0.9492, 0.5708], ["Hf", 0.2947, 0.7016, 0.5009], ["Hf", 0.6528, 0.9722, 0.7831], ["O", 0.2115, 0.4952, 0.8604], ["O", 0.4733, 0.349, 0.2727], ["O", 0.5457, 0.6585, 0.2139], ["O", 0.7862, 0.4869, 0.8287], ["O", 0.7521, 0.0944, 0.7149], ["Hf", 0.4151, 0.1589, 0.8032], ["Hf", 0.9785, 0.6183, 0.4465], ["O", 0.7178, 0.8256, 0.8496], ["Hf", 0.441, 0.1566, 0.3131], ["O", 0.8258, 0.6921, 0.4086], ["O", 0.6579, 0.6187, 0.9815], ["Hf", 0.7655, 0.6661, 0.7516], ["O", 0.5373, 0.0405, 0.6565], ["O", 0.7264, 0.0442, 0.9605], ["O", 0.683, 0.9074, 0.1939], ["O", 0.2323, 0.8806, 0.5549], ["O", 0.2687, 0.1417, 0.271], ["O", 0.7457, 0.4551, 0.2], ["Hf", 0.1765, 0.1572, 0.1257], ["O", 0.6291, 0.7787, 0.4037], ["Hf", 0.0008, 0.8842, 0.2233], ["Hf", 0.567, 0.6651, 0.5441], ["O", 0.0434, 0.9273, 0.8463], ["O", 0.4376, 0.2397, 0.9703], ["O", 0.734, 0.3435, 0.6466], ["O", 0.546, 0.0167, 0.3569], ["Hf", 0.1624, 0.0825, 0.8137], ["Hf", 0.8893, 0.324, 0.218], ["O", 0.4575, 0.0365, 0.147], ["O", 0.6876, 0.8042, 0.6319], ["O", 0.0353, 0.7247, 0.3089], ["Hf", 0.0753, 0.3917, 0.9383], ["O", 0.3566, 0.8119, 0.1575], ["O", 0.0202, 0.4045, 0.7702], ["O", 0.3703, 0.5259, 0.1094], ["O", 0.0367, 0.1818, 0.9183], ["O", 0.8974, 0.8859, 0.0465], ["Hf", 0.0742, 0.8546, 0.6598], ["O", 0.3959, 0.8412, 0.4037], ["Hf", 0.0206, 0.755, 0.9483], ["Hf", 0.5886, 0.1633, 0.0263], ["O", 0.8864, 0.603, 0.629], ["O", 0.8087, 0.6804, 0.1386], ["O", 0.384, 0.7452, 0.9143], ["Hf", 0.6344, 0.3563, 0.3348], ["O", 0.0493, 0.2617, 0.23], ["O", 0.4373, 0.5882, 0.4486], ["Hf", 0.911, 0.0684, 0.0007], ["O", 0.3508, 0.0985, 0.479], ["O", 0.5488, 0.8282, 0.0424], ["O", 0.9104, 0.3643, 0.0387], ["O", 0.0852, 0.1962, 0.471], ["O", 0.0551, 0.4607, 0.5378], ["Hf", 0.4866, 0.6436, 0.0254], ["Hf", 0.7905, 0.8672, 0.4866], ["Hf", 0.3873, 0.9147, 0.0076], ["O", 0.0978, 0.7093, 0.7826], ["O", 0.9603, 0.4608, 0.334], ["O", 0.6177, 0.1922, 0.2055], ["O", 0.6571, 0.3148, 0.9525], ["O", 0.7282, 0.0436, 0.4797], ["O", 0.559, 0.2393, 0.454], ["O", 0.6475, 0.5214, 0.4233], ["O", 0.2872, 0.5763, 0.6417], ["O", 0.6195, 0.5781, 0.6956], ["O", 0.2594, 0.3895, 0.3549], ["Hf", 0.659, 0.1879, 0.5934], ["Hf", 0.1003, 0.3505, 0.3891], ["Hf", 0.1249, 0.5418, 0.6941], ["Mg", 0.3496, 0.6038, 0.802], ["O", 0.2622, 0.2347, 0.8], ["O", 0.5111, 0.0264, 0.898], ["O", 0.8622, 0.6925, 0.9056], ["O", 0.9304, 0.8586, 0.5788], ["O", 0.11, 0.0426, 0.6447], ["O", 0.4375, 0.7697, 0.6215], ["Hf", 0.3758, 0.5067, 0.2914], ["Hf", 0.8252, 0.528, 0.0096], ["O", 0.0418, 0.0406, 0.1167], ["O", 0.198, 0.3194, 0.0443], ["Hf", 0.724, 0.065, 0.2951], ["O", 0.5319, 0.2735, 0.7216], ["Hf", 0.6202, 0.4129, 0.8063], ["Mg", 0.2048, 0.752, 0.2254], ["O", 0.1113, 0.6874, 0.5533], ["O", 0.8606, 0.9405, 0.3222], ["O", 0.4679, 0.5012, 0.8813], ["O", 0.1286, 0.9436, 0.3231]]}, "run_times": ["r²SCAN and HSE06 on the channel's crystal in our DFT code (8 atoms): 59 s on 16 vCPUs (AMD EPYC).", "melt, quench and vibrations of the glass with PET-MAD, 6 runs (104 atoms): 1,799 to 2,653 s each on 4 vCPUs (AMD EPYC).", "r²SCAN relaxation of the glass in our DFT code, 6 runs (104 atoms): 200 to 712 s each on 16 vCPUs (AMD EPYC).", "levels of the glass in our DFT code, once with HSE06 and twice with dielectric-dependent PBE0, 6 runs (104 atoms): 451 to 629 s each on 16 vCPUs (AMD EPYC).", "melt and quench of the insulator on the channel with PET-MAD, 10 runs (277 atoms): 995 to 1,517 s each on 16 vCPUs (AMD EPYC).", "r²SCAN relaxation of the stack in our DFT code, 10 runs (277 atoms): 444 to 1,409 s each on 16 vCPUs (AMD EPYC, Intel Xeon)."]}